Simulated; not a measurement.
{"formula": "Cs3Eu(AsO4)2", "space_group": "P2_1/m", "property": "Mössbauer parameters", "of": {"nucleus": "151Eu"}, "method": {"name": "r²SCAN", "program": "dft", "known_error": "In our tests its isomer shifts missed 26 measured ones by 1.3 mm/s on average, of a range of 14."}, "notes": ["The parameters are for atoms at rest. Velocities are for the γ ray of 21.54 keV. The coupling is eQVzz, for the ground level's tabulated quadrupole moment Q of +903 mb (Stone, IAEA, INDC(NDS)-0833, 2021).", "The isomer shift is against EuF₃, from the density at the nucleus by a straight line that is fitted to the measured shifts of 26 sites. It spreads the shifts of Eu(II) about half as widely again as they are measured. For Eu(III) it has held only in oxides and a fluoride. Beside Cl and Br, r²SCAN left that ion partly divalent, and its shift 4 mm/s too low. We haven't compared this nucleus's calculated couplings with measured ones.", "Spin–orbit coupling is left out, which can move the gradients at and beside Eu. In our tests it moved some heavy elements' by next to nothing, and Bi's in Bi₂Se₃ by over half.", "The gradients are those of the magnetic state, whose order, uneven filling of the orbitals or slight distortion can give a site a gradient or an asymmetry that the structure's symmetry forbids.", "The line was fitted to shifts from −13.6 to +0.8 mm/s, so one outside that range may be further off.", "The remaining notes are on the crystal's structure and ground state.", "r²SCAN puts Eu's filled 4f levels too high, which narrows the gap of a compound of divalent Eu or closes it, and its volume can be 5% too small. It also binds trivalent Eu too weakly, by about 0.6 eV for each Eu atom beyond its usual error, in our test against measurement.", "Beside the open 4f shell of trivalent Ce, Eu or Yb, the gap in r²SCAN usually opens at the 4f levels, and was 4 to 8 times too narrow in our tests on five oxides.", "r²SCAN can choose the wrong magnetic order, or give one to a crystal that really has none."], "caution": "The crystal's structure or ground state is in some doubt; see the notes after the results.", "values": {"sites": {"Eu": {"isomer_shift_mm_per_s": 0.9, "quadrupole_coupling_mm_per_s": null}}}, "structure": {"cell": {"a": 8.542, "b": 6.066, "c": 10.515, "beta": 89.64}, "sites": [["Cs", "2e", 0.0041, 0.25, 0.2641], ["Cs", "2e", 0.2443, 0.25, 0.9192], ["Cs", "2e", 0.7443, 0.25, 0.5855], ["Eu", "2e", 0.5118, 0.25, 0.2489], ["As", "2e", 0.2771, 0.25, 0.5799], ["As", "2e", 0.7152, 0.25, 0.9124], ["O", "2e", 0.0836, 0.25, 0.5621], ["O", "2e", 0.3632, 0.25, 0.4332], ["O", "2e", 0.6724, 0.25, 0.0707], ["O", "2e", 0.9084, 0.25, 0.8893], ["O", "4f", 0.3335, 0.0212, 0.6614], ["O", "4f", 0.3625, 0.5209, 0.1562]], "relaxed_in": "r²SCAN", "starting_structure": "a guess, made by putting other elements into another crystal's structure, and relaxing or resizing it with learned potentials"}, "ground_state": {"method": "r²SCAN", "program": "dft", "energy_above_hull_meV_per_atom": 0, "magnetic_order": "ferromagnetic", "kind_of_order_is_decided_in_this_method": false}, "notes_on_the_results": {"notes": ["At Eu the calculation gives a quadrupole coupling eQVzz of +6.86 mm/s, from Vzz = +5.46 along a and η = 0.04, with Vzz in 10²¹ V/m².", "No quadrupole coupling is given as a value, since the f shell isn't half full, and this calculation can't be relied on for which of its orbitals are filled.", "No hyperfine field is given, since in our tests at Eu and Gd its contact part was 3 to 8 times the whole measured field.", "The remaining notes are on the crystal's structure and ground state.", "The crystal's relaxation moved far from the starting structure.", "Its Eu has a moment of about 6 μB, which marks it as trivalent, or nearly so. The real trivalent ion has no moment in its ground state, since its orbital moment, which is left out here, cancels its spin. r²SCAN also puts its one empty majority-spin 4f level at or just above the Fermi level, which closes any real gap or makes it far too narrow.", "The magnetic order is undecided, since the lowest states are too close to rank with confidence.", "The gap depends on the order: in r²SCAN and on the same k-points, another state, with opposed spins and no net moment, has a gap that is 0.09 eV wider."]}, "run_times": {"this_property": ["r²SCAN single point with electric field gradients (28 atoms, 72 k-points, spin-polarised): 89 s on 16 vCPUs (Intel Xeon)."]}}